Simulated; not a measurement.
{"formula": "Co2TaIn", "space_group": "Fm-3m", "property": "magnetic ground state among collinear orders", "method": {"name": "r²SCAN", "program": "dft", "known_error": "On metals of V to Ni other than oxides and halides in our tests, it told rightly whether a magnet has a net moment or is an antiferromagnet in 82 of 96, made strong magnets' net moments 14% too large on average, and gave moments to 13 of 22 that have no magnetic order. Its competing phases and elements may have used any of our builds. Put on one zero, their energies agreed within 0.13 meV per atom in nine of ten, but about one magnetic run in fifty ended in another state."}, "notes": ["The moments are spins alone, and a site's is that within a sphere whose radius is about 0.4 of its atom's shortest bond.", "The values with spin–orbit coupling rest on a further run, with no atom moved and the spins started along c. All the others leave it out.", "The polarisation is averaged over about 0.1 eV.", "r²SCAN can give a metal moments that are too large, or that the real one lacks, and can choose the wrong order."], "caution": "Some of these results are doubtful; see the notes after them.", "structure": {"cell": {"a": 6.123}, "sites": [["Co", "8c", 0.25, 0.25, 0.25], ["Ta", "4a", 0, 0, 0], ["In", "4b", 0.5, 0.5, 0.5]], "relaxed_in": "r²SCAN", "starting_structure": "a calculated one from the Alexandria database"}, "values": {"magnetic_order": "ferromagnetic", "kind_of_order_is_decided_in_this_method": true, "net_moment_μB_per_formula_unit": 2.0, "magnetisation_T": 0.41, "site_moments_μB": {"Co": 1.2, "Ta": -0.13}, "spin_polarisation_at_fermi_level_percent": 99, "whole_band_gap_of_the_insulating_spin_eV": 1.2, "with_spin_orbit": {"sizes_of_spin_moments_μB": {"Co": 1.2}, "net_spin_moment_μB_per_formula_unit": 2.0}, "without_it_on_the_same_k_points": {"sizes_of_spin_moments_μB": {"Co": 1.2}, "net_spin_moment_μB_per_formula_unit": 2.0}, "list_of_orders": [{"order": "parallel spins", "energy_meV_per_magnetic_atom": 0}, {"order": "spins opposed in 1/6 of the Co–Co pairs at 3.06 Å", "energy_meV_per_magnetic_atom": 49}, {"order": "spins opposed in 1/3 of the Co–Co pairs at 3.06 Å", "energy_meV_per_magnetic_atom": 108}, {"order": "spins opposed in half of the Co–Co pairs at 3.06 Å", "energy_meV_per_magnetic_atom": 110}, {"order": "spins opposed in all of the Co–Co pairs at 3.06 Å", "energy_meV_per_magnetic_atom": 314}]}, "ground_state": {"method": "r²SCAN", "program": "dft", "energy_above_hull_meV_per_atom": 0}, "notes_on_the_results": {"notes": ["By their coarse meshes of k-points, the list's energies can be several meV off.", "This is the lowest state found from eight collinear starts. The list's distances and energies, per Co, are from rougher runs with fewer k-points, on the structure relaxed from parallel spins. With the two compared states relaxed and with the full k-points, the best other state of short period (spins opposed in 1/3 of the pairs at 3.06 Å) lies 106 meV per Co higher. An order that turns over less often, as with two layers up and two down, or unevenly, as with one spin in four, lies closer to parallel spins, at +46 meV per Co with the full k-points, but isn't counted as the best other state. The list leaves out further states, from +140 up.", "It is a half-metal, with its gap in the minority spin."]}}